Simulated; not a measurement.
{"formula": "Sc3Ir3Ge2B", "space_group": "P-62m", "property": "electric field gradients and quadrupole couplings", "method": {"name": "r²SCAN", "program": "dft", "known_error": "These runs use's own PAW data, which differ from the ground state's."}, "notes": ["The gradients are for atoms at rest. Vzz is the tensor's principal value of largest size. A coupling is the size of eQVzz/h, for the isotope's tabulated quadrupole moment Q (Stone, IAEA, INDC(NDS)-0833, 2021).", "Spin–orbit coupling is left out, which can move the gradients at and beside Ir. In our tests it moved some heavy elements' by next to nothing, and Bi's in Bi₂Se₃ by over half."], "caution": "Some of these results are doubtful; see the notes after them.", "values": {"sites": {"Sc": {"Vzz_1e21_V_per_m2": -0.81, "asymmetry": 0.05, "isotope": "45Sc", "quadrupole_coupling_size_MHz": 4.3, "highest_NQR_line_MHz": 0.921}, "Ir": {"Vzz_1e21_V_per_m2": 16.2, "asymmetry": 0.1, "Vzz_axis": "along c", "isotope": "191Ir", "quadrupole_coupling_size_MHz": 319, "highest_NQR_line_MHz": 160}, "Ge": {"Vzz_1e21_V_per_m2": -2.25, "asymmetry": 0.0, "isotope": "73Ge", "quadrupole_coupling_size_MHz": 10.7, "highest_NQR_line_MHz": 1.78}, "B": {"Vzz_1e21_V_per_m2": -0.17, "asymmetry": 0.0, "isotope": "11B", "quadrupole_coupling_size_MHz": 0.164, "highest_NQR_line_MHz": 0.082}}}, "structure": {"cell": {"a": 6.654, "c": 3.546}, "sites": [["Sc", "3f", 0.3901, 0, 0], ["Ir", "3g", 0.767, 0, 0.5], ["Ge", "2d", "1/3", "2/3", 0.5], ["B", "1a", 0, 0, 0]], "relaxed_in": "r²SCAN", "starting_structure": "a calculated one, made by putting other elements into a structure from the Materials Project or the Crystallography Open Database and relaxing it with the learned potential PET-OMat"}, "ground_state": {"method": "r²SCAN", "program": "dft", "energy_above_hull_meV_per_atom": 34, "magnetic_order": "none"}, "notes_on_the_results": {"notes": ["By Löwdin's projections in the DFT code, Ir's d orbitals hold 7.96 electrons, and dxy + dx²−y² − (dxz + dyz)/2 − dz² is −0.14, with z along the axis of Vzz. These counts move charge from anions to cations, so they compare only between sites with like neighbours, and to about 0.03 electron. A positive imbalance makes Vzz more positive, but uneven p orbitals, which aren't counted, often outweigh it.", "The gradient at Ir is less sure than the known error says.", "At Sc, Ge and B, a coarser mesh of k-points may change the gradient by up to a quarter, or by 0.04 × 10²¹ V/m² where it is small."]}, "run_times": {"this_property": ["r²SCAN single point with electric field gradients (9 atoms, 3,381 k-points): 64 s on 4 vCPUs (Intel Xeon).", "r²SCAN single point with electric field gradients on a coarser k-mesh as a check (9 atoms, 1,800 k-points): 46 s on 4 vCPUs (Intel Xeon).", "r²SCAN single point (9 atoms, 896 k-points): 37 s on 4 vCPUs (AMD EPYC).", "Together these used 9.8 vCPU-minutes."]}}